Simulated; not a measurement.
{"formula": "Mg6Ga5", "space_group": "C2/m", "property": "Bader charges", "method": {"name": "r²SCAN, with Bader's analysis of the density", "program": "our DFT code", "known_error": "In our tests on over 100 crystals, our DFT code's and VASP's mean charges of an element differed by 0.01 e in the median, and by about 0.3 e at most, in perchlorates, where our DFT code's match a calculation with all the electrons."}, "notes": ["Sites are numbered by element in the order of the structure's list, and are given only where an element's atoms differ by 0.05 e or more.", "A Bader charge is not an oxidation state: in a salt it's usually smaller, and in an alloy it also counts how the atoms share the space.", "Our own script averages the atoms' charges, and gives any maximum of the density on a bond between two like atoms of a non-metal or metalloid to those atoms.", "Electrons between the atoms, as in an electride, count as an atom's unless the density has a maximum there."], "values": {"mean_charges_e": {"Mg": 1.32, "Ga": -1.59}, "charges_of_unlike_sites_e": {"Mg1": 1.28, "Mg2": 1.34, "Ga1": -1.5, "Ga2": -1.69, "Ga3": -1.53}, "mean_basin_volumes_Å3": {"Mg": 9.6, "Ga": 32.7}}, "structure": {"cell": {"a": 8.694, "b": 9.81, "c": 5.395, "beta": 105.83}, "sites": [["Mg", "4i", 0.2973, 0, 0.8029], ["Mg", "8j", 0.2121, 0.3411, 0.7073], ["Ga", "2a", 0, 0, 0], ["Ga", "4g", 0, 0.2736, 0], ["Ga", "4h", 0, 0.1326, 0.5]], "relaxed_in": "r²SCAN", "starting_structure": "a calculated one from the Alexandria database"}, "ground_state": {"method": "r²SCAN", "program": "our DFT code", "energy_above_hull_meV_per_atom": 124, "magnetic_order": "none"}, "run_times": {"this_property": ["Our DFT code, r²SCAN single point with Bader charges (11 atoms, 420 k-points): 12 s on 16 vCPUs (AMD EPYC)."]}}